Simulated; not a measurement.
{"formula": "ZrTa2Mo", "space_group": "Immm", "property": "plasma frequency and Fermi velocity", "method": {"name": "r²SCAN", "program": "The DFT code and BoltzTraP2 26.3.1", "known_error": "In our tests on 28 metals, its plasma frequencies missed the measured ones by 13% in the median and were mostly too high, most of all in the magnets Fe and FeSn, at 1.7 and 2.6 times the measured."}, "notes": ["BoltzTraP2 interpolated the bands from 3112 irreducible k-points. The sums over the Fermi surface are at 300 K, without spin–orbit coupling. The plasma frequency is Drude's, unscreened. All electrons are taken to have one mean free path λ, which isn't calculated. Correlations that make electrons heavier are left out."], "structure": {"cell": {"a": 3.278, "b": 4.763, "c": 9.463}, "sites": [["Zr", "2a", 0, 0, 0], ["Ta", "4j", 0.5, 0, 0.2692], ["Mo", "2c", 0.5, 0.5, 0]], "relaxed_in": "r²SCAN", "starting_structure": "a calculated one from the Alexandria database"}, "values": {"plasma_frequency_eV": 5.74, "rms_fermi_velocity_1e5_m_per_s": 4.92, "resistivity_times_mean_free_path_1e-16_ohm_m2": 7.68, "lowest_plasma_frequency_eV": 4.99, "highest_plasma_frequency_eV": 6.78, "resistivity_times_mean_free_path_along_best_axis_1e-16_ohm_m2": 5.35, "resistivity_times_mean_free_path_along_worst_axis_1e-16_ohm_m2": 10.4}, "ground_state": {"method": "r²SCAN", "program": "dft", "energy_above_hull_meV_per_atom": 101, "magnetic_order": "none"}, "notes_on_the_results": {"notes": ["The plasma frequency is 6.78 eV along a, 5.29 along b and 4.99 along c, with a root mean square of 5.74. On their own k-mesh, these sums have 0.96 states per eV and atom at the Fermi level.", "The resistivity times λ is 5.35 × 10⁻¹⁶ Ω m² along a, 9.33 along b and 10.4 along c, with a harmonic mean of 7.68."]}, "run_times": {"this_property": ["r²SCAN single point with band energies, 5 runs (4 atoms, 648 k-points): from 12 s (bands at 171 k-points) to 21 s (bands at 320 k-points) on 4 vCPUs, summing to 85 s.", "r²SCAN single point with band energies, 3 runs (4 atoms, 648 k-points): from 8 s to 12 s (both of those: bands at 1,556 k-points) on 16 vCPUs, summing to 29 s.", "BoltzTraP2, band interpolation and Boltzmann transport, 4 runs (4 atoms, 6 bands): from 9 s (171 irreducible k-points) to 61 s (3,112 irreducible k-points) on 4 vCPUs, summing to 95 s.", "Together these used 20 vCPU-minutes."]}}